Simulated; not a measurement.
{"formula": "Rh2CuSn", "space_group": "Fm-3m", "property": "an error bar on a formation energy", "method": {"name": "BEEF-vdW's ensemble, starting from the crystal as relaxed in r²SCAN", "program": "VASP 6.6.1", "settings": {"compare": "elements"}, "run_in": "BEEF-vdW", "as_run": ["Energies in BEEF-vdW, by VASP. Each spread is one standard deviation over its ensemble of functionals, with the structures and densities held.", "The crystal was relaxed again in BEEF-vdW, without spin, as its ground state had no moments, and its volume grew by 4.8%."], "by_quantity": ["formation energy: BEEF-vdW, with its ensemble's spread"], "in_general": "The crystal, its elements and competing phases are relaxed in BEEF-vdW, a trained functional with an ensemble of variants (Wellendorff et al., 2012). Of our 124 nonmagnetic compounds, 65% had a measured enthalpy within one spread. BEEF-vdW's formation enthalpies were 0.18 eV per atom too shallow for insulators, 0.12 for carbides, nitrides and borides, and about right for intermetallics. The spread misses errors that all variants share, as in NiO. VASP gives the energies, their parts, forces and stresses, and ASE makes the ensemble's members from the parts. Our own scripts step the structures to their minima, take differences between phases, and work out the members' spread and shares."}, "notes": ["Energies in BEEF-vdW, by VASP. Each spread is one standard deviation over its ensemble of functionals, with the structures and densities held.", "It wasn't set against any competing phase."], "values": {"formation_energy_in_BEEF-vdW_in_eV_per_atom": -0.353, "spread_of_the_formation_energy_over_BEEF-vdW's_ensemble_in_eV_per_atom": 0.094}, "structure": {"cell": {"a": 6.154}, "sites": [["Rh", "8c", 0.25, 0.25, 0.25], ["Cu", "4a", 0, 0, 0], ["Sn", "4b", 0.5, 0.5, 0.5]], "relaxed_in": "r²SCAN", "starting_structure": "a measured one from the Crystallography Open Database"}, "notes_on_the_results": {"notes": ["The crystal was relaxed again in BEEF-vdW, without spin, as its ground state had no moments, and its volume grew by 4.8%.", "Formation energy: −0.353 eV per atom, with a spread of 0.094, from fcc Rh (space group Fm-3m), fcc Cu (space group Fm-3m) and grey Sn (space group Fd-3m)."], "on_the_method": {"uncertainty_of_the_calculation": {"formation energy": "0.09 eV per atom"}}}, "run_times": {"this_calculation": ["VASP, BEEF-vdW single point (4 atoms, 5×5×5 k-mesh, light settings): 13 s on 16 vCPUs (Intel Xeon).", "The learned potential PET-OMat, finite-difference Hessian to precondition DFT's relaxation, 2 runs (4 atoms): 7 to 9 s each on 4 vCPUs (Intel Xeon).", "VASP, BEEF-vdW relaxation, 2 runs (4 atoms): 65 s (12×12×12 k-mesh, 3 steps) and 76 s (7×7×7 k-mesh, 4 steps) on 16 vCPUs (AMD EPYC).", "VASP, BEEF-vdW single point with its error ensemble, 4 runs: from 12 s (1 atom, 20×20×20 k-mesh) to 42 s (4 atoms, 12×12×12 k-mesh) on 16 vCPUs, summing to 1.9 min.", "Together these used 72 vCPU-minutes."]}}